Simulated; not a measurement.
{"formula": "AgSb", "space_group": "Cmcm", "property": "Bader charges", "method": {"name": "r²SCAN+rVV10, with Bader's analysis of the density", "program": "our DFT code", "known_error": "In our tests on over 100 crystals, our DFT code's and VASP's mean charges of an element differed by 0.01 e in the median, and by about 0.3 e at most, in perchlorates, where our DFT code's match a calculation with all the electrons."}, "notes": ["A Bader charge is not an oxidation state: in a salt it's usually smaller, and in an alloy it also counts how the atoms share the space.", "Our own script averages the atoms' charges, and gives any maximum of the density on a bond between two like atoms of a non-metal or metalloid to those atoms.", "Electrons between the atoms, as in an electride, count as an atom's unless the density has a maximum there.", "The values leave out spin–orbit coupling."], "structure": {"cell": {"a": 3.031, "b": 14.243, "c": 4.143}, "sites": [["Ag", "4c", 0, 0.2002, 0.25], ["Sb", "4c", 0, 0.4115, 0.25]], "relaxed_in": "r²SCAN+rVV10", "starting_structure": "a calculated one from the Alexandria database"}, "values": {"mean_charges_e": {"Ag": -0.02, "Sb": 0.02}, "mean_basin_volumes_Å3": {"Ag": 18.4, "Sb": 26.4}}, "ground_state": {"method": "r²SCAN+rVV10", "program": "our DFT code", "energy_above_hull_meV_per_atom": 103, "magnetic_order": "none"}, "notes_on_the_results": {"notes": ["The remaining notes are on the crystal's structure and ground state.", "The crystal's relaxation began in space group P2_1/m with 4 atoms in the primitive cell, and ended within 0.03 Å of the higher symmetry of space group Cmcm."]}, "run_times": {"this_property": ["Our DFT code, r²SCAN+rVV10 single point with Bader charges (4 atoms, 2,376 k-points): 25 s on 16 vCPUs (AMD EPYC)."]}}